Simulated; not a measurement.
{"formula": "HfTiV2Ge2", "space_group": "I4mm", "property": "magnetic ground state among collinear orders", "method": {"name": "r²SCAN", "program": "dft", "known_error": "On metals of V to Ni other than oxides and halides in our tests, it told rightly whether a magnet has a net moment or is an antiferromagnet in 82 of 96, made strong magnets' net moments 14% too large on average, and gave moments to 13 of 22 that have no magnetic order. Its competing phases and elements may have used any of our builds. Put on one zero, their energies agreed within 0.13 meV per atom in nine of ten, but about one magnetic run in fifty ended in another state."}, "notes": ["The moments are spins alone, and a site's is that within a sphere whose radius is about 0.4 of its atom's shortest bond.", "The values with spin–orbit coupling rest on a further run, with no atom moved and the spins started along c. All the others leave it out.", "Plain r²SCAN's moments in the antiferromagnetic metals that we tested were about right where the measured ones are large, but 1 to 2 μB too high where those are about 2 μB or less. Plain r²SCAN also gives moments, small or large, to many metals that have no magnetic order."], "caution": "Some of these results are doubtful; see the notes after them.", "values": {"magnetic_order": "antiferromagnetic", "kind_of_order_is_decided_in_this_method": true, "net_moment_μB_per_formula_unit": 0.0, "site_moments_μB": {"V": [0.96, -0.96]}, "with_spin_orbit": {"sizes_of_spin_moments_μB": {"V": 0.96}}, "without_it_on_the_same_k_points": {"sizes_of_spin_moments_μB": {"V": 0.96}}, "list_of_orders": [{"order": "the ground state's order (spins opposed in all of the V–V pairs at 2.58 Å and none at 7.08 Å)", "energy_meV_per_magnetic_atom": -17.8}, {"order": "spins opposed in all of the V–V pairs at 2.58 Å and all at 7.08 Å", "energy_meV_per_magnetic_atom": -15.6}, {"order": "spins opposed in all of the V–V pairs at 2.58 Å and half at 7.08 Å", "energy_meV_per_magnetic_atom": -14.1}, {"order": "no moments", "energy_meV_per_magnetic_atom": 0}]}, "structure": {"cell": {"a": 3.665, "c": 14.204}, "sites": [["Hf", "2a", 0, 0, 0], ["Ti", "2a", 0, 0, 0.3533], ["V", "4b", 0, 0.5, 0.1792], ["Ge", "2a", 0, 0, 0.5467], ["Ge", "2a", 0, 0, 0.8103]], "relaxed_in": "r²SCAN", "starting_structure": "a calculated one from the Open Quantum Materials Database"}, "ground_state": {"method": "r²SCAN", "program": "dft", "energy_above_hull_meV_per_atom": 17}, "notes_on_the_results": {"notes": ["By their coarse meshes of k-points, the list's energies can be several meV off.", "Spins are opposed in all of the V–V pairs at 2.59 Å and in none at 3.66 Å. The spins form alternating (100) layers, 1.8 Å apart. Only some starts reach its moments, and DFT often gives such a metal moments that the real one lacks, so this one's may not be real.", "This is the lowest state found from 11 collinear starts. The list's distances and energies, per V, are from rougher runs with fewer k-points, on the structure relaxed from parallel spins. With the two compared states relaxed and with the full k-points, this state lies 18.2 meV per V below the state without moments."]}}